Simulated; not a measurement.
{"formula": "TaRhSn", "space_group": "F-43m", "property": "Seebeck coefficient against doping and temperature", "of": {"carriers": "holes"}, "method": {"name": "Boltzmann equation at a constant relaxation time, on HSE06's bands with spin–orbit coupling, as our own script fitted them to its levels and r²SCAN's", "program": "The DFT code and BoltzTraP2 26.3.1", "known_error": "In our only tests with gaps over 1 eV in r²SCAN, on three oxides and TiCoSb, whose gaps reach 2.2 eV, it fell short of all 14 measured coefficients, typically by a third."}, "notes": ["BoltzTraP2 interpolated the bands from 139 k-points that symmetry leaves distinct, and misses further points near the edges by about 3 meV.", "In an intermetallic compound of a transition metal, HSE06 can make the gap far too wide.", "Each mass is that of one parabolic band with as many holes and the same conductivity or Seebeck coefficient.", "While one sign of carrier conducts, the coefficient depends on how the relaxation time changes with energy, and not on its length. The second set of values has scattering in proportion to the density of states, which in doped crystals missed measurements by more, nearly always falling short, and sometimes had the wrong sign.", "Doping only moves the Fermi level in the static crystal's bands, which is crude at 10²¹ per cm³. Phonon drag and polarons are left out, and whether the crystal can be so doped or so heated isn't calculated.", "The remaining notes are on the crystal's structure and ground state.", "In an intermetallic compound, boride, carbide or silicide of a transition metal, the gap in r²SCAN can be too wide as well as too narrow.", "With spin–orbit coupling a gap in r²SCAN is usually too narrow, so it needn't be nearer the real one than the gap without."], "caution": "Some of these results are doubtful; see the notes after them.", "values": {"net_doping_per_cm3": [1e+18, 1e+19, 1e+20, 1e+21], "seebeck_coefficient_microvolt_per_K": {"300 K": [573, 381, 223, 117], "600 K": [762, 565, 374, 211], "900 K": [844, 650, 453, 267]}, "seebeck_coefficient_with_scattering_by_density_of_states_microvolt_per_K": {"300 K": [421, 230, 85, 34], "600 K": [588, 391, 208, 88], "900 K": [673, 495, 302, 145]}, "conductivity_over_relaxation_time_1e18_per_ohm_m_s": {"300 K": [0.024, 0.24, 2.2, 20], "600 K": [0.02, 0.2, 2.0, 19], "900 K": [0.019, 0.19, 1.9, 18]}, "undoped_seebeck_coefficient_microvolt_per_K": {"900 K": -360}, "undoped_seebeck_coefficient_with_scattering_by_density_of_states_microvolt_per_K": {"900 K": -760}, "undoped_conductivity_over_relaxation_time_1e18_per_ohm_m_s": {"900 K": 0.0017}, "undoped_carriers_of_each_sign_per_cm3": {"900 K": 2.5e+16}, "fermi_level_below_the_valence_band_top_eV": {"300 K": [-0.09, -0.03, 0.04, 0.15], "600 K": [-0.27, -0.15, -0.03, 0.11], "900 K": [-0.5, -0.32, -0.14, 0.06]}, "conductivity_mass_in_electron_masses": {"300 K": [1.2, 1.2, 1.3, 1.4], "600 K": [1.4, 1.4, 1.4, 1.5], "900 K": [1.5, 1.5, 1.5, 1.5]}, "seebeck_mass_in_electron_masses": {"300 K": [1.9, 1.9, 2.5, 4.4], "600 K": [4.0, 4.0, 4.2, 5.3], "900 K": [5.2, 5.2, 5.2, 5.6]}, "highest_power_factor_over_relaxation_time_1e10_W_per_m_K2_s": {"300 K": 27, "600 K": 86, "900 K": 130}, "doping_at_that_power_factor_per_cm3": {"300 K": 1e+21, "600 K": 1e+21, "900 K": 1e+21}, "seebeck_coefficient_at_that_power_factor_microvolt_per_K": {"300 K": 117, "600 K": 211, "900 K": 267}, "gap_of_these_bands_eV": 1.45}, "structure": {"cell": {"a": 6.155}, "sites": [["Ta", "4a", 0, 0, 0], ["Rh", "4c", 0.25, 0.25, 0.25], ["Sn", "4b", 0.5, 0.5, 0.5]], "relaxed_in": "r²SCAN", "starting_structure": "a calculated one from the Materials Project"}, "ground_state": {"method": "r²SCAN", "program": "dft", "energy_above_hull_meV_per_atom": 0, "magnetic_order": "none"}, "notes_on_the_results": {"notes": ["The bands are r²SCAN's, corrected by a fit to HSE06's own levels at 58 k-points. Near the edges the fit misses a point that is left out of it by about 3 meV, on average.", "The bands have a gap of 1.45 eV, against a gap of 1.12 eV in r²SCAN with spin–orbit coupling.", "Within 0.3 eV of their top, the valence bands have maxima at Γ (one valley), at Γ (one valley, 0.12 eV lower), at L (4 valleys, shared by 3 bands of one spin, 0.19 eV lower) and at W (6 valleys, in one spin–orbit branch, 0.21 eV lower). Valleys with a barrier of under 15 meV between them count as one. Where the coupling parts the spins, a valley that is named for a point may lie beside it.", "At 900 K and light doping, the undoped crystal's own electrons and holes shrink the second set's values, which then hang on the gap.", "The undoped values hang on the gap, and the coefficient above all on the assumption that electrons and holes have the same relaxation time. At 900 K they hold only for a perfect crystal, since a real one's defects can outnumber so few carriers. At 300 and 600 K the gap is too wide for the sums to give them.", "The highest power factor is sought among the dopings of 10¹⁷ to 10²¹ per cm³ that give the coefficient the carriers' own sign, and leave the Fermi level within 0.5 eV of the gap. At 300, 600 and 900 K it is still rising at one of those limits."]}, "run_times": {"this_property": ["r²SCAN+SOC single point with band energies, 6 runs (3 atoms, 6×6×6 k-mesh): from 6 s (bands at 35 k-points) to 20 s (bands at 109 k-points) on 4 vCPUs, summing to 55 s.", "Gaussian-process model of a hybrid's correction to the bands, 3 runs: 1 to 2 s each on 4 vCPUs (Intel Xeon), summing to 4 s.", "HSE06+SOC single point with band energies, 2 runs (3 atoms, 5×5×5 k-mesh, light settings): 25 s (bands at 20 k-points) and 45 s (bands at 28 k-points) on 16 vCPUs (AMD EPYC).", "BoltzTraP2, band interpolation and Boltzmann transport (3 atoms, 10 bands, 139 irreducible k-points): 17 s on 4 vCPUs (Intel Xeon).", "BoltzTraP2, band interpolation and search for valleys (3 atoms, 10 bands, 139 irreducible k-points): 9 s on 4 vCPUs (Intel Xeon).", "Together these used 24 vCPU-minutes."]}}